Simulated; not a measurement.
{"formula": "Cd2Si2AsP3", "space_group": "C2", "property": "point defect", "of": {"defect": "O on As's site"}, "method": {"name": "HSE06 supercell at one k-point, with the atoms held where r²SCAN left them after a search in PBEsol, and corrected for its size", "program": "VASP 6.6.1, with our DFT code for the band gap and the permittivities, and pydefect 0.10.1 for the correction", "known_error": "Twenty donors' levels were 0.13 eV from measured ones on average, but the eight deeper than 0.1 eV were 0.3 off and the worst 1.2."}, "notes": ["Charges from +1 to −1 were calculated, in a supercell of 48 atoms whose images lie 10.5 Å apart. There, at one mean-value k-point, away from Γ, VASP relaxed nine defect structures with PBEsol, and then, with r²SCAN, the best at each charge that the defect held. A relaxation stops, often at its first step in the second functional, once it is predicted to gain under 4 meV more in the first or 8 meV in the second, and that gain is counted. One that runs out of steps may have up to 50 meV left. The size correction (after Kumagai and Oba) uses a static permittivity of 12.1 to 12.8 by axis.", "Only the nearest neighbours are listed, so longer bonds may be left out.", "The remaining notes are on the crystal's structure and ground state.", "The gap in r²SCAN is typically 20 to 30% too narrow, by our tests."], "values": {"host_band_gap_eV": 1.91, "stable_charges": [1, -1], "further_charges_may_be_stable": true, "transition_levels": [{"charges": "+1/-1", "above_valence_band_eV": 1.66, "below_conduction_band_eV": 0.25}]}, "structure": {"cell": {"a": 12.007, "b": 5.73, "c": 5.77, "beta": 118.15}, "sites": [["Cd", "4c", 0.1289, 0, 0.8713], ["Si", "4c", 0.1271, 0.4871, 0.3822], ["As", "2a", 0, 0.7016, 0], ["P", "2b", 0, 0.2861, 0.5], ["P", "4c", 0.2497, 0.2394, 0.2969]], "relaxed_in": "r²SCAN", "starting_structure": "a calculated one from the Open Quantum Materials Database"}, "ground_state": {"method": "r²SCAN", "program": "our DFT code", "energy_above_hull_meV_per_atom": 3, "magnetic_order": "none"}, "notes_on_the_results": {"notes": ["VASP then ran HSE06 on three of the defect's structures and on the perfect cell, with the atoms held. Those are the states that were stable in r²SCAN or might become so, and the hybrid hasn't tested any other charge. The valence-band top is the perfect cell's highest level, moved by r²SCAN's step from its k-point to the true top, and the gap of 1.9 eV is HSE06's by our DFT code.", "As the Fermi level rises through the gap, the defect's charge goes from +1 to −1. (+1/−1) lies 1.66 eV above the valence-band top and 0.25 eV below the conduction-band bottom. It takes more than one electron at once, but there the charge 0 lies 0.07 eV higher, so near that a negative U isn't shown.", "Counting from the valence-band top, the study from r²SCAN's energies, in the same gap, has (+1/−1) at 1.56 eV.", "At a charge of +1, it has 2 Si at 1.71 Å, where As had 2 Si at 2.35 Å and 2 Cd at 2.64 Å (of which 2 Cd are now 3.50 Å away), and lies 0.8 Å off the site. At a charge of −1, it has 2 Si at 1.65 to 1.73 Å, where As had 2 Si at 2.35 Å and 2 Cd at 2.64 Å (of which 2 Cd are now 3.04 to 3.27 Å away), and lies 1.1 Å off the site, and one Si atom has moved 0.7 Å towards the defect's site."]}, "run_times": {"this_property": ["Our DFT code, r²SCAN single point (8 atoms, 60 k-points): 8 s on 4 vCPUs (AMD EPYC).", "Our DFT code, HSE06 single point with band energies (8 atoms, 60 k-points, bands at 5 k-points): 96 s on 16 vCPUs (AMD EPYC).", "Our DFT code, r²SCAN single point with band energies (8 atoms, 5×5×5 k-mesh, bands at 4 k-points): 11 s on 4 vCPUs (AMD EPYC).", "Our DFT code, r²SCAN DFPT Γ-point phonons, permittivity and Born charges with their ground state (8 atoms, 96 k-points, further k-points of its own for the field's response): 45 s on 16 vCPUs (AMD EPYC).", "pydefect, finite-size charge corrections, 13 runs: 2 to 3 s each on 4 vCPUs, summing to 28 s.", "Its runs, timed or not, include those on the perfect crystal, and the semilocal search for the defect's structures."]}}